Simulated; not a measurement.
{"formula": "Pt7Ge2Sb", "space_group": "I4/mmm", "property": "electric field gradients and quadrupole couplings", "method": {"name": "r²SCAN", "program": "dft", "known_error": "These runs use's own PAW data, which differ from the ground state's."}, "notes": ["The gradients are for atoms at rest. Vzz is the tensor's principal value of largest size. A coupling is the size of eQVzz/h, for the isotope's tabulated quadrupole moment Q (Stone, IAEA, INDC(NDS)-0833, 2021). A site's number counts its element's sites in the structure's order.", "Spin–orbit coupling is left out, which can move the gradients at and beside Pt and Sb. In our tests it moved some heavy elements' by next to nothing, and Bi's in Bi₂Se₃ by over half."], "caution": "Some of these results are doubtful; see the notes after them.", "values": {"sites": {"Pt1": {"Vzz_1e21_V_per_m2": -16.7, "asymmetry": 0.0, "Vzz_axis": "along c"}, "Pt2": {"Vzz_1e21_V_per_m2": 13.6, "asymmetry": 0.0, "Vzz_axis": "along c"}, "Pt3": {"Vzz_1e21_V_per_m2": -8.56, "asymmetry": 0.86, "Vzz_axis": "at right angles to c"}, "Ge": {"Vzz_1e21_V_per_m2": -1.11, "asymmetry": 0.0, "isotope": "73Ge", "quadrupole_coupling_size_MHz": 5.24, "highest_NQR_line_MHz": 0.874}, "Sb": {"Vzz_1e21_V_per_m2": 5.61, "asymmetry": 0.0, "isotope": "121Sb", "quadrupole_coupling_size_MHz": 73.6, "highest_NQR_line_MHz": 22.1}}}, "structure": {"cell": {"a": 3.98, "c": 20.964}, "sites": [["Pt", "2a", 0, 0, 0], ["Pt", "4d", 0, 0.5, 0.25], ["Pt", "8g", 0, 0.5, 0.1016], ["Ge", "4e", 0, 0, 0.1755], ["Sb", "2b", 0, 0, 0.5]], "relaxed_in": "r²SCAN", "starting_structure": "a calculated one from the Alexandria database"}, "ground_state": {"method": "r²SCAN", "program": "dft", "energy_above_hull_meV_per_atom": 36, "magnetic_order": "none"}, "notes_on_the_results": {"notes": ["By Löwdin's projections in the DFT code, Pt1's d orbitals hold 9.15 electrons, and dxy + dx²−y² − (dxz + dyz)/2 − dz² is −0.05, with z along the axis of Vzz; Pt2's d orbitals hold 9.03 electrons, and dxy + dx²−y² − (dxz + dyz)/2 − dz² is −0.03, with z along the axis of Vzz; Pt3's d orbitals hold 9.06 electrons, and dxy + dx²−y² − (dxz + dyz)/2 − dz² is +0.11, with z along the axis of Vzz. These counts move charge from anions to cations, so they compare only between sites with like neighbours, and to about 0.03 electron. A positive imbalance makes Vzz more positive, but uneven p orbitals, which aren't counted, often outweigh it.", "The gradient at Pt1, Pt2 and Pt3 is what is left of large parts that cancel.", "At Ge and Sb, a coarser mesh of k-points may change the gradient by up to a quarter, or by 0.04 × 10²¹ V/m² where it is small.", "We haven't compared a gradient at Pt1, Pt2 and Pt3 with measurement, so the known error doesn't cover it.", "Where the asymmetry is near 1, Vzz's sign and axis say little."]}, "run_times": {"this_property": ["r²SCAN single point with electric field gradients (10 atoms, 2,700 k-points): 70 s on 4 vCPUs (Intel Xeon).", "r²SCAN single point with electric field gradients on a coarser k-mesh as a check (10 atoms, 1,152 k-points): 79 s on 4 vCPUs (Intel Xeon).", "r²SCAN single point (10 atoms, 675 k-points): 32 s on 4 vCPUs (Intel Xeon).", "Together these used 12 vCPU-minutes."]}}